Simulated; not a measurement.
{"formula": "BaYCuSe3", "space_group": "Cmcm", "property": "spin–orbit splittings at the band edges", "method": {"name": "r²SCAN with spin–orbit coupling", "program": "dft", "known_error": "In our tests on 11 semiconductors with no atom heavier than tellurium, r²SCAN's split-off energies were typically 5% under the measured ones (in Carrier and Wei, arXiv:cond-mat/0403409), while its gaps are usually too narrow, and its spin splittings have had only one test against measurement (Sakano et al., arXiv:1205.3005)."}, "notes": ["The bands, and so the gap, were made self-consistent with spin–orbit coupling, with no atom moved.", "The crystal has an inversion, which with time reversal keeps every level twofold, so no band's spins are split.", "Coordinates of k are in the reciprocal axes of the conventional cell.", "The remaining notes are on the crystal's structure and ground state.", "r²SCAN+rVV10 puts Cu's and Ag's filled d levels too high, so such a compound's gap is typically 0.6 to 1.1 eV too narrow, and can close."], "structure": {"cell": {"a": 4.148, "b": 13.908, "c": 10.591}, "sites": [["Ba", "4c", 0, 0.2538, 0.25], ["Y", "4a", 0, 0, 0], ["Cu", "4c", 0, 0.5329, 0.25], ["Se", "4c", 0, 0.9321, 0.25], ["Se", "8f", 0, 0.3649, 0.5617]], "relaxed_in": "r²SCAN+rVV10", "starting_structure": "a calculated one from the Open Quantum Materials Database"}, "values": {"r²SCAN_gap_without_the_coupling_eV": 1.22, "r²SCAN_gap_with_the_coupling_eV": 1.17, "valence_top_at": "Γ", "conduction_bottom_at": "zone-boundary point k = (0, 1, 0)", "valence_split_off_energy_eV": 0.21, "valence_spin_splitting_meV": 0, "valence_spin_splitting_coefficient_α_eV_Å": 0, "conduction_spin_splitting_meV": 0, "conduction_spin_splitting_coefficient_α_eV_Å": 0}, "ground_state": {"method": "r²SCAN+rVV10", "program": "dft", "energy_above_hull_meV_per_atom": 0, "magnetic_order": "none"}, "notes_on_the_results": {"notes": ["Without the coupling, the valence edge at Γ has three levels within 171 meV. With it, the second pair of levels there lies 99 meV lower than the first, and the third 289 meV lower. That fits one threefold level which the crystal field has split, with a split-off energy of 206 meV, though the levels' orbitals weren't examined.", "Without the coupling, the conduction edge isn't a threefold level that lies clear of the other bands, so it gets no split-off energy.", "The remaining notes are on the crystal's structure and ground state.", "The crystal's relaxation began in space group Pnma with 24 atoms in the primitive cell, and ended within 0.03 Å of the higher symmetry of space group Cmcm."]}, "run_times": {"this_property": ["r²SCAN single point, 2 runs (12 atoms): 8 s (48 k-points) and 13 s (144 k-points) on 4 vCPUs (AMD EPYC).", "r²SCAN single point with band energies, 2 runs (12 atoms, 48 k-points): 9 s (bands at 8 k-points) and 15 s (bands at 52 k-points) on 4 vCPUs (AMD EPYC).", "r²SCAN+SOC single point with band energies (12 atoms, 48 k-points, with a search for the band edges over many further k-points): 13 s on 16 vCPUs (AMD EPYC).", "Together these used 6.5 vCPU-minutes."]}}